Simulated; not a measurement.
{"formula": "Sc4PdIn3", "space_group": "P4/mmm", "property": "magnetic ordering temperature, exchange couplings and magnons", "method": {"name": "r²SCAN linear response, with a classical Monte Carlo", "program": "The DFT code and UppASD 6.0.2"}, "notes": ["The spins are turned slightly, with all the electrons free to relax, and the energy is mapped on E = −Σ J e·e over pairs of unit vectors, so a positive J favours parallel spins.", "The Curie–Weiss temperature is much rougher than an ordering temperature, and can have the wrong sign where couplings compete.", "A coupling's neighbours are the number of such pairs that an atom of its first site has, on average.", "An element's sites are numbered as they come in the structure.", "The remaining notes are on the crystal's structure and ground state.", "r²SCAN can give a metal moments that are too large, or that the real one lacks, and can choose the wrong order."], "caution": "Some of these results are doubtful; see the notes after them.", "structure": {"cell": {"a": 3.266, "c": 15.975}, "sites": [["Sc", "2g", 0, 0, 0.1026], ["Sc", "2g", 0, 0, 0.3672], ["Pd", "1c", 0.5, 0.5, 0], ["In", "1d", 0.5, 0.5, 0.5], ["In", "2h", 0.5, 0.5, 0.2354]], "relaxed_in": "r²SCAN", "starting_structure": "a calculated one from the Alexandria database"}, "values": {"neel_temperature_K": 163, "mean_field_temperature_K": 266, "curie_weiss_temperature_K": 242, "model_keeps_the_order": true, "magnon_bandwidth_meV": 680, "fastest_magnon_speed_km_per_s": 27, "mean_spins_with_what_they_induce_μB": {"Sc2": 0.42}, "chief_couplings": [{"pair": "Sc2–Sc2", "distance_Å": 3.27, "neighbours": 4, "spins": "parallel", "J_meV": 16.8}, {"pair": "Sc2–Sc2", "distance_Å": 4.24, "neighbours": 1, "spins": "opposed", "J_meV": 3.9}, {"pair": "Sc2–Sc2", "distance_Å": 4.62, "neighbours": 4, "spins": "parallel", "J_meV": -3.4}, {"pair": "Sc2–Sc2", "distance_Å": 5.35, "neighbours": 4, "spins": "opposed", "J_meV": -1.8}, {"pair": "Sc2–Sc2", "distance_Å": 6.27, "neighbours": 4, "spins": "opposed", "J_meV": -1.1}, {"pair": "Sc2–Sc2", "distance_Å": 6.53, "neighbours": 4, "spins": "parallel", "J_meV": 3.0}, {"pair": "Sc2–Sc2", "distance_Å": 12.18, "neighbours": 4, "spins": "parallel", "J_meV": 0.11}]}, "ground_state": {"method": "r²SCAN", "program": "dft", "energy_above_hull_meV_per_atom": 38, "magnetic_order": "antiferromagnetic", "kind_of_order_is_decided_in_this_method": false}, "repeats": [{"of": "the spins' linear response", "report": ["It gave no result. No other code that we have gives this response for a metal."]}], "notes_on_the_results": {"notes": ["In this calculation it is a metal.", "All of one atom's couplings add up to: Sc2 +68.9 meV. In such a sum each counts as positive where it favours this order. The model fades them out between 12 and 24 Å, and each sum is of the faded ones, though the chief couplings are given whole. In the model, parallel spins lie 3.2 meV per spin above this order, with the structure held.", "In the model this order is stable against every small turn, so no spiral, canting or other order lies lower.", "Moments this small change their size as they turn, which the model leaves out, so the temperatures may be wrong by a factor of two or more.", "The magnons are from linear spin-wave theory without anisotropy. The long waves' speed in the slowest direction couldn't be settled. The higher magnons would be broadened by the electrons' spin flips. The model holds these small moments at a fixed size, so its magnons may be far off.", "The response is on a k-mesh of 242 points, with a smearing of 0.1 eV.", "A metal's distant couplings converge slowly. In our test on 142 metals of up to 16 atoms, by the force theorem, a k-mesh 1.5 times as fine, with the couplings faded out by 36 Å, changed the mean-field temperature by a median 1%. It changed those stiffnesses and magnon speeds that we would give as values by a median 3%, and one in ten by over 14%, and it reversed the order's stability against small turns in 9 of the metals.", "The remaining notes are on the crystal's structure and ground state.", "The magnetic order is undecided, since the lowest states are too close to rank with confidence."]}, "run_times": {"this_property": ["r²SCAN single point (16 atoms, 64 k-points, spin-polarised, light settings): 17 s on 4 vCPUs (AMD EPYC).", "r²SCAN single point with exchange couplings (16 atoms, 242 k-points, spin-polarised): 8.6 min on 16 vCPUs (Intel Xeon).", "UppASD, classical Heisenberg Monte Carlo temperature scan with the model's ground state and spin waves (4 spins and 1,442 couplings per cell, supercells of some thousands of spins): 15 min on 2 vCPUs (AMD EPYC).", "Together these used 2.8 vCPU-hours."]}}